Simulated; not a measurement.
{"formula": "BaMg2GaSi", "space_group": "I4mm", "property": "relaxed structure and formation energy", "method": {"name": "r²SCAN", "program": "dft", "known_error": "On alloys and other crystals with few anions or none in our tests, it missed measured formation enthalpies by 0.05 eV per atom and volumes by 1.5% on average. Its competing phases and elements may have used one too. Put on one zero, their energies agreed within 0.13 meV per atom in nine of ten, but about one magnetic run in fifty ended in another state."}, "notes": ["A learned potential took the relaxation's first steps, and DFT finished it. No distortion of lower symmetry was looked for, except any that an order of spins or orbitals brings, so the crystal may be unstable against one.", "The hull is built from a list of measured and predicted phases of these elements, in the same method. Most of those were relaxed by a learned potential and then loosely by DFT, which in a few left the potential's cell as it was.", "The states at the Fermi level are averaged over about 0.1 eV.", "The formation energy is relative to bcc Ba, hcp Mg, α-Ga and diamond Si.", "Our list of phases has no other structure of this formula, so none was compared."], "structure": {"cell": {"a": 4.644, "c": 11.496}, "sites": [["Ba", "2a", 0, 0, 0], ["Mg", "4b", 0, 0.5, 0.2453], ["Ga", "2a", 0, 0, 0.3877], ["Si", "2a", 0, 0, 0.6071]], "relaxed_in": "r²SCAN", "before_relaxation": {"source": "a calculated one from the Open Quantum Materials Database", "space_group": "I4mm", "cell": {"a": 4.644, "c": 11.596}, "sites": [["Ba", "2a", 0, 0, 0], ["Mg", "4b", 0, 0.5, 0.2452], ["Ga", "2a", 0, 0, 0.3882], ["Si", "2a", 0, 0, 0.6086]]}}, "values": {"formation_energy_eV_per_atom": -0.404, "energy_above_hull_meV_per_atom": 0, "cohesive_energy_eV_per_atom": 3.0, "band_gap_eV": 0.0, "states_at_fermi_level_per_eV_per_atom": 0.3, "unenhanced_sommerfeld_coefficient_mJ_per_K2_per_mol_of_atoms": 0.72, "density_g_per_cm3": 3.8, "volume_Å3_per_atom": 24.8, "magnetic_order": "none", "dimensions_of_bonding": 3, "is_polar": true, "nearest_neighbours_Å": {"Ga–Si": 2.52, "Mg–Si": 2.81, "Ba–Si": 3.51}, "neighbours": {"Ba": "4 Si at 3.51 Å, 4 Ga at 3.53 Å and 8 Mg (4 at 3.65 and 4 at 3.74 Å)", "Mg": "2 Si at 2.81 Å, 2 Ga at 2.84 Å, 4 Mg at 3.28 Å and 4 Ba (2 at 3.65 and 2 at 3.74 Å)", "Ga": "1 Si at 2.52 Å, 4 Mg at 2.84 Å and 4 Ba at 3.53 Å", "Si": "1 Ga at 2.52 Å, 4 Mg at 2.81 Å and 4 Ba at 3.51 Å"}, "lowest_mixture_of_other_formulas": [{"formula": "BaMg2Ga2", "space_group": "I4/mmm", "share_of_atoms": 0.4, "formation_energy_eV_per_atom": -0.389, "structure_is_from": "OQMD"}, {"formula": "BaMg4Si3", "space_group": "P4/mmm", "share_of_atoms": 0.384, "formation_energy_eV_per_atom": -0.339, "structure_is_from": "the Materials Project"}, {"formula": "BaMgSi", "space_group": "P4/nmm", "share_of_atoms": 0.144, "formation_energy_eV_per_atom": -0.477, "structure_is_from": "the Materials Project"}, {"formula": "Ba3Ga5Si", "space_group": "P-62m", "share_of_atoms": 0.072, "formation_energy_eV_per_atom": -0.585, "structure_is_from": "our own calculations"}], "energy_above_that_mixture_meV_per_atom": -7}, "notes_on_the_results": {"notes": ["The relaxed crystal is itself among the listed phases, one from OQMD.", "No moments survive from a start with parallel spins."]}, "run_times": {"relaxation_and_ground_state": ["The learned potential PET-MAD, first guess at the structure, which DFT may not use (5 atoms): 14 s on 4 vCPUs (AMD EPYC).", "r²SCAN single point, 4 runs (5 atoms): from 4 s (243 k-points, light settings) to 10 s (243 k-points, spin-polarised, light settings) on 4 vCPUs, summing to 28 s.", "r²SCAN relaxation (5 atoms, 288 k-points, 5 steps): 12 s on 4 vCPUs (Intel Xeon Platinum 8488C).", "r²SCAN single point with band energies (5 atoms, 400 k-points, bands at 153 k-points): 9 s on 4 vCPUs (AMD EPYC 9R45).", "Together these used 4.2 vCPU-minutes."]}}